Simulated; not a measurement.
{"formula": "Ba3Ir2NbO9", "space_group": "P6_3/mmc", "property": "electric field gradients and quadrupole couplings", "method": {"name": "r²SCAN", "program": "dft", "known_error": "These runs use the DFT code's usual PAW data, as the ground state did."}, "notes": ["The gradients are for atoms at rest. Vzz is the tensor's principal value of largest size. A coupling is the size of eQVzz/h, for the isotope's tabulated quadrupole moment Q (Stone, IAEA, INDC(NDS)-0833, 2021). A site's number counts its element's sites in the structure's order.", "Spin–orbit coupling is left out, which can move the gradients at and beside Ir. In our tests it moved some heavy elements' by next to nothing, and Bi's in Bi₂Se₃ by over half.", "The gradients are those of the magnetic state, whose order, uneven filling of the orbitals or slight distortion can give a site a gradient or an asymmetry that the structure's symmetry forbids. Where it makes a site's atoms differ, the largest is given. An NQR line leaves out the hyperfine field of that order, which would split it.", "The gradient at Ir depends on how its open d shell is filled, which spin–orbit coupling, left out here, can change. In our tests on four salts of Fe with nearly degenerate d orbitals, the splittings were mostly 1.6 to 3 times too large.", "The remaining notes are on the crystal's structure and ground state.", "r²SCAN can choose the wrong magnetic order, or give one to a crystal that really has none."], "caution": "The crystal's structure or ground state is in some doubt; see the notes after the results.", "values": {"sites": {"Ba1": {"Vzz_1e21_V_per_m2": 5.13, "asymmetry": 0.02, "isotope": "137Ba", "quadrupole_coupling_size_MHz": 29.3, "highest_NQR_line_MHz": 14.6}, "Ba2": {"Vzz_1e21_V_per_m2": 3.1, "asymmetry": 0.01, "isotope": "137Ba", "quadrupole_coupling_size_MHz": 17.7, "highest_NQR_line_MHz": 8.86}, "Ir": {"Vzz_1e21_V_per_m2": 22.2, "asymmetry": 0.03, "Vzz_axis": "along c", "isotope": "191Ir", "quadrupole_coupling_size_MHz": 439, "highest_NQR_line_MHz": 219}, "Nb": {"Vzz_1e21_V_per_m2": 1.87, "asymmetry": 0.0, "isotope": "93Nb", "quadrupole_coupling_size_MHz": 14.4, "highest_NQR_line_MHz": 2.41}, "O1": {"Vzz_1e21_V_per_m2": -12.0, "asymmetry": 0.15, "isotope": "17O", "quadrupole_coupling_size_MHz": 7.43, "highest_NQR_line_MHz": 2.22}, "O2": {"Vzz_1e21_V_per_m2": 7.51, "asymmetry": 0.17, "isotope": "17O", "quadrupole_coupling_size_MHz": 4.65, "highest_NQR_line_MHz": 1.39}}}, "structure": {"cell": {"a": 5.756, "c": 14.358}, "sites": [["Ba", "2b", 0, 0, 0.25], ["Ba", "4f", "1/3", "2/3", 0.0958], ["Ir", "4f", "1/3", "2/3", 0.659], ["Nb", "2a", 0, 0, 0], ["O", "6h", 0.5101, 0.0202, 0.25], ["O", "12k", 0.1638, 0.3276, 0.579]], "relaxed_in": "r²SCAN", "starting_structure": "a guess, made by putting other elements into another crystal's structure, and relaxing or resizing it with learned potentials"}, "ground_state": {"method": "r²SCAN", "program": "dft", "energy_above_hull_meV_per_atom": 5, "magnetic_order": "antiferromagnetic"}, "notes_on_the_results": {"notes": ["By Löwdin's projections in the DFT code, Ir's d orbitals hold 7.16 electrons, and dxy + dx²−y² − (dxz + dyz)/2 − dz² is +0.34, with z along the axis of Vzz. These counts move charge from anions to cations, so they compare only between sites with like neighbours, and to about 0.03 electron. A positive imbalance makes Vzz more positive, but uneven p orbitals, which aren't counted, often outweigh it.", "The gradient at Ir is less sure than the known error says.", "The remaining notes are on the crystal's structure and ground state.", "The crystal's relaxation began in space group C2/c with 30 atoms in the primitive cell, and ended within 0.03 Å of the higher symmetry of space group P6_3/mmc.", "In r²SCAN, a gap as narrow as this crystal's is often half the real one, or less.", "We don't give the band gap with spin–orbit coupling, which is in doubt."]}, "run_times": {"this_property": ["r²SCAN single point with electric field gradients (60 atoms, 120 k-points, spin-polarised): 2.6 min on 16 vCPUs (Intel Xeon).", "r²SCAN single point (60 atoms, 120 k-points, spin-polarised): 4.5 min on 16 vCPUs (AMD EPYC).", "Together these used 1.9 vCPU-hours."]}}